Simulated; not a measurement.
{"formula": "LiPuZrS4", "space_group": "Imma", "property": "band gap", "method": {"name": "HSE06, without phonons or spin–orbit coupling", "program": "dft", "known_error": "We have no test on such magnets, and in our tests on four magnetic dioxides of actinides HSE06 missed the measured gap by 0.3 eV on average."}, "notes": ["HSE06 with spin–orbit coupling isn't set up here for magnets.", "Spin–orbit coupling, which is left out, splits a partly filled f shell, and may change this gap markedly.", "The remaining notes are on the crystal's structure and ground state.", "A partly filled 5f shell has several states in r²SCAN, and a calculation can end in one that is up to 0.1 eV per atom above the lowest, with another gap and another ranking of the magnetic orders.", "r²SCAN puts the filled 5f levels of plutonium too high and the empty ones too low, which can close a gap, and then makes its magnetic order unreliable.", "r²SCAN can give a metal moments that are too large, or that the real one lacks, and can choose the wrong order."], "caution": "The crystal's structure or ground state is in some doubt; see the notes after the results.", "values": {"band_gap_eV": 1.15, "gap_type": "direct", "valence_top_at": "Γ", "conduction_bottom_at": "Γ", "least_direct_gap_eV": 1.15, "band_gap_with_spin_orbit_eV": null}, "structure": {"cell": {"a": 7.526, "b": 8.097, "c": 11.085}, "sites": [["Li", "4e", 0, 0.25, 0.623], ["Pu", "4a", 0, 0, 0], ["Zr", "4c", 0.25, 0.25, 0.25], ["S", "8h", 0, 0.0286, 0.2503], ["S", "8i", 0.2474, 0.25, 0.019]], "relaxed_in": "r²SCAN", "starting_structure": "a calculated one from the Alexandria database"}, "ground_state": {"method": "r²SCAN", "program": "dft", "energy_above_hull_meV_per_atom": 33, "band_gap_eV": 0.0, "band_gap_with_spin_orbit_eV": 0.0, "magnetic_order": "ferromagnetic", "kind_of_order_is_decided_in_this_method": false}, "notes_on_the_results": {"notes": ["Both edges belong to the majority spin.", "The structure was relaxed as a metal's, since r²SCAN leaves it no gap.", "The remaining notes are on the crystal's structure and ground state.", "The ground state's moments on plutonium are the spins alone, without the orbital moments that spin–orbit coupling brings. The real moments on plutonium, and their order, may be quite different, or they may vanish.", "The magnetic order is undecided, since the lowest states are too close to rank with confidence.", "The ground state's bands, in r²SCAN, touch or overlap only slightly, and that functional can close a real gap.", "Spin–orbit coupling takes the ground state's density of states at the Fermi level from 0.04 to 0.33 per eV per atom."]}, "run_times": {"this_property": ["HSE06 single point with band energies (14 atoms, 48 k-points, bands at 7 k-points, spin-polarised): 7.2 min on 16 vCPUs (Intel Xeon).", "HSE06 single point with band energies (14 atoms, 48 k-points, bands at 7 k-points, spin-polarised): 6.4 min on 32 vCPUs (Intel Xeon).", "PBEsol+U single point, 3 runs (14 atoms, 2×2×2 k-mesh, spin-polarised): 11 to 72 s each on 4 vCPUs (Intel Xeon), summing to 1.8 min.", "PBEsol+U search for the lowest filling of the orbitals (14 atoms, 2×2×2 k-mesh, spin-polarised, light settings): 24 s on 4 vCPUs (Intel Xeon).", "Together these used 5.5 vCPU-hours."]}}